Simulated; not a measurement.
{"formula": "SrMgNiF6", "space_group": "P-31c", "property": "lattice thermal conductivity", "of": {"temperature_K": 600}, "method": {"name": "the phonons' Boltzmann equation with three-phonon, four-phonon and isotope scattering but none by spins, and wave-like tunnelling between branches, on forces from r²SCAN+U", "program": "The DFT code, phono3py 4.13 and FourPhonon 1.3, with our own scripts for the force constants", "known_error": "In our tests near 300 K, some in PBEsol, crystals that were too anharmonic for this method or had imaginary modes came out at 0.3 to 4 times the measured value."}, "notes": ["The crystal is taken as perfectly ordered, and any mixing of its elements on one kind of site, as in a solid solution, would usually lower the conductivity, and greatly if their masses differ widely.", "The forces are those of the ferromagnetic state that was calculated, at 0 K. Heat that the spins carry is left out, and so is their scattering of phonons. That scattering would lower the lattice's part, above all where the spins are disordered. In our test at 300 K, MnF₂, MnO and MnTe, and NiO and Fe₂O₃ with a U, came out at 0.7 to 1.4 times their measured conductivities, but Cr₂O₃ at 3.4 times.", "Wavevectors q are in the reciprocal axes of the conventional cell.", "The remaining notes are on the crystal's structure and ground state.", "In our tests on five chlorides and bromides, the gap in r²SCAN with a U was up to 1.5 eV too narrow. We have tested no fluoride, whose gap may be several eV too narrow.", "r²SCAN+U can choose the wrong magnetic order, or give one to a crystal that really has none."], "caution": "Some of these results are doubtful; see the notes after them.", "structure": {"cell": {"a": 5.235, "c": 10.438}, "sites": [["Sr", "2b", 0, 0, 0], ["Mg", "2c", "1/3", "2/3", 0.25], ["Ni", "2d", "2/3", "1/3", 0.25], ["F", "12i", 0.0034, 0.3673, 0.1447]], "relaxed_in": "r²SCAN+U (U = 2.4 eV on Ni)", "starting_structure": "a calculated one from the Alexandria database"}, "values": {"conductivity_W_per_m_K": null}, "ground_state": {"method": "r²SCAN+U", "program": "dft", "energy_above_hull_meV_per_atom": 18, "magnetic_order": "ferromagnetic", "kind_of_order_is_decided_in_this_method": false}, "notes_on_the_results": {"notes": ["The conductivity isn't settled, since in displacements as large as thermal motion's at 600 K the cubic forces are 30.2% of the harmonic ones, and we trust force constants of the lattice at rest only up to 30%. Its phonons' widths are on average 5.7% of their frequencies. The fitted force constants give no imaginary phonon.", "The solution itself came to 2.31 W/(m K), as a mean over directions. That and the figures below may be far off, and count as no values. In our tests, crystals that were too anharmonic mostly came out at 0.4 to 0.9 times their measured conductivities, but CuI at 4 times. The force constants were fitted to the forces in 78 randomly displaced supercells, with Born charges found by perturbation theory with PBEsol+U, on the crystal as relaxed in that, with a U of 6.2 eV on Ni.", "By direction, the solution came to 2.52 W/(m K) in the plane of a and b, and 1.90 along c.", "The heat capacity is 2.88 MJ/(m³ K). In displacements as large as classical thermal motion's, the cubic forces are 30% of the harmonic ones. The strongest bonds set that figure, which says little of a loosely held atom. Over all the modes, most of which carry little heat, the phonons' widths are on average 5.7% of their frequencies. Four-phonon collisions make 16% of the scattering of those that carry the heat.", "Half of the heat is carried by phonons below 58 cm⁻¹, and nine tenths below 145, in a spectrum that reaches 535. Half is carried by free paths of over 10 nm, in modes that hold 0.92% of the heat capacity. Half is carried by phonons that are faster than 2.8 km/s, and half by those that live longer than 3.3 ps. These medians follow whichever modes still carry the heat, so more scattering can raise them.", "By frequency, 39% of the heat is carried below 50 cm⁻¹, and from there, in steps of 25 cm⁻¹, the shares are 28, 15, 5, 4, 2, 2 and 1%, with 5% above 225. By branch, counted from the lowest at each wavevector, the first 6 carry 20, 24, 22, 7, 7 and 3%, and the other 48 together 19%.", "These are the 8 modes with the largest shares of the heat on this mesh of 405 wavevectors, each with its number of equivalent wavevectors, its frequency, speed and lifetime, and their joint share: branch 3 at q = (1/9, 0, 0), ×6, 46 cm⁻¹, 5.5 km/s, 9.7 ps, 7.8%; branch 1 at q = (1/9, 0, 1/5), ×12, 26 cm⁻¹, 2.8 km/s, 18 ps, 6.1%; branch 3 at q = (1/9, 0, 1/5), ×12, 58 cm⁻¹, 5.2 km/s, 4.4 ps, 5.1%; branch 2 at q = (1/9, 0, 1/5), ×12, 30 cm⁻¹, 3.5 km/s, 9.2 ps, 4.8%; branch 2 at q = (1/9, 0, 0), ×6, 30 cm⁻¹, 3.5 km/s, 10 ps, 3.5%; branch 2 at q = (2/9, 0, 1/5), ×12, 55 cm⁻¹, 3.7 km/s, 4.8 ps, 2.2%; branch 2 at q = (1/9, 0, 2/5), ×12, 48 cm⁻¹, 3.8 km/s, 4.5 ps, 2.2%; branch 3 at q = (0, 0, 1/5), ×2, 31 cm⁻¹, 4.7 km/s, 12 ps, 1.9%. The modes nearest Γ also stand for the longer waves that the mesh misses, so their shares, and those of the lowest frequencies, depend on the mesh. The four-phonon rates are sampled at random, so the lifetime and share of a mode that is scattered mostly that way can be far off.", "It would be 15% higher without four-phonon scattering, the same with one isotope of each element, and the same by relaxation times. Tunnelling between modes gives 23% of it, or 0.53 W/(m K), which is left out of the shares of the heat above. Our own correction for the longest sound waves, which phono3py's mesh samples poorly, gives 11% of the conductivity. In grains of 100 nm, whose walls scatter every phonon, it is 2.03 W/(m K), or 88% as much. That includes 0.53 W/(m K) of tunnelling, which was calculated again with the walls' scattering added to the modes' widths. Of the heat in those grains, tunnelling aside, half is carried below 61 cm⁻¹ and nine tenths below 169, and the lowest three branches carry 60%. With tunnelling, the conductivity within such a grain is 2.20 W/(m K) along a, 2.20 along b and 1.68 along c. Tunnelling isn't calculated again for the mean values without four-phonon scattering and with one isotope of each element, but is held at 0.53 W/(m K).", "By the fitted force constants, the lowest optical mode at Γ is 85 cm⁻¹, moving the atoms mostly perpendicular to c, with 59% of its kinetic energy on F, 31% on Ni and 11% on Mg; and the lowest mode of the waves that double the cell, at M, is 36 cm⁻¹, moving the atoms mostly perpendicular to c, with 44% of its kinetic energy on Sr, 38% on F and 12% on Ni. Under 40 cm⁻¹ the fit can be off by tens of cm⁻¹, and can hide a weak instability. A mode can be low because its atoms are heavy, so these shares needn't show which atom is held most loosely.", "At 600 K its phonons are strongly damped. Heat then also shifts their frequencies, which is left out, and can change the value by a third or more.", "A separate calculation of its harmonic spectrum, by frozen waves, found no imaginary mode at its own wavevectors.", "The remaining notes are on the crystal's structure and ground state.", "The magnetic order is undecided, since the lowest states are too close to rank with confidence."]}, "run_times": {"this_property": ["Drawing of randomly displaced supercells: 2 s on 4 vCPUs (Intel Xeon).", "r²SCAN+U single point, 76 runs (spin-polarised): from 11 s (54 atoms, 4 k-points) to 46 s (90 atoms, 2×2×2 k-mesh) on 16 vCPUs (AMD EPYC), summing to 27 min.", "r²SCAN+U single point, 6 runs (54 atoms, 3 k-points, spin-polarised): 29 to 37 s each on 4 vCPUs (AMD EPYC), summing to 3.3 min.", "PBEsol+U single point, 2 runs (18 atoms, spin-polarised): 11 s (48 k-points) and 27 s (196 k-points) on 4 vCPUs (AMD EPYC).", "PBEsol+U relaxation (18 atoms, 48 k-points, spin-polarised, 5 steps): 21 s on 4 vCPUs (AMD EPYC).", "PBEsol+U single point with band energies, 2 runs (18 atoms, 196 k-points, spin-polarised): 11 s (bands at 21 k-points) and 13 s (bands at 37 k-points) on 16 vCPUs (AMD EPYC).", "PBEsol+U DFPT permittivity and Born charges with their ground state (18 atoms, 48 k-points, further k-points of its own for the field's response, spin-polarised): 27 s on 16 vCPUs (AMD EPYC).", "phono3py and FourPhonon, phonon Boltzmann transport with three-phonon scattering and randomly sampled four-phonon processes, after a fit of force constants to given forces (18 atoms, 405 three-phonon q-points): 4.1 min on 16 vCPUs (AMD EPYC).", "Together these used 8.7 vCPU-hours."]}}